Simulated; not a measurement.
{"formula": "Li11TiP5", "space_group": "Cm", "property": "effective masses", "method": {"name": "r²SCAN without spin–orbit coupling or phonons, as the bare bands' conductivity masses, averaged over each edge's carriers at 300 K", "program": "The DFT code and BoltzTraP2 26.3.1", "known_error": "In our tests against HSE06 with spin–orbit coupling, r²SCAN's mean masses were 8% off for the electrons of 12 semiconductors and 13% off for the holes of nine, which were mostly too light."}, "notes": ["A carrier's mass is the harmonic mean over directions.", "The distance to the next band is the least at one k-point, among the states within 0.1 eV of the edge.", "Coordinates of k are in the reciprocal axes of the conventional cell."], "caution": "The crystal's structure or ground state is in some doubt; see the notes after the results.", "values": {"electron_mass_mₑ": 1.7, "electron_masses_by_direction_mₑ": {"along b": 0.77, "at 2° from c": 3.0, "at 2° from the normal to the bc plane": 8.9}, "electron_density_of_states_mass_mₑ": 4.9, "effective_density_of_conduction_states_at_300_K_per_cm3": 2.7e+20, "conduction_bottom_at": "near k = (0.5, 0.38, 0.04)", "distance_to_the_next_conduction_band_eV": 0.29, "hole_mass_mₑ": 0.7, "hole_masses_by_direction_mₑ": {"along b": 0.3, "at 3° from a": 1.7, "at 3° from the normal to the ab plane": 3.1}, "hole_density_of_states_mass_mₑ": 1.1, "effective_density_of_valence_states_at_300_K_per_cm3": 2.9e+19, "valence_top_at": "zone-boundary point k = (1, 0, −0.5)", "distance_to_the_next_valence_band_eV": 0.37}, "structure": {"cell": {"a": 13.988, "b": 4.126, "c": 10.346, "beta": 119.06}, "sites": [["Li", "2a", 0, 0, 0], ["Li", "2a", -0.0893, 0, 0.7033], ["Li", "2a", -0.0008, 0, 0.4964], ["Li", "2a", 0.1759, 0, 0.2843], ["Li", "2a", 0.2196, 0, 0.5909], ["Li", "2a", 0.1721, 0, 0.7935], ["Li", "2a", 0.3975, 0, 0.5388], ["Li", "2a", 0.395, 0, 0.0768], ["Li", "2a", 0.574, 0, 0.3827], ["Li", "2a", 0.5832, 0, 0.8774], ["Li", "2a", 0.7909, 0, 0.8238], ["Ti", "2a", 0.7953, 0, 0.1964], ["P", "2a", 0.2041, 0, 0.0605], ["P", "2a", 0.3933, 0, 0.8317], ["P", "2a", 0.5983, 0, 0.641], ["P", "2a", 0.7862, 0, 0.4192], ["P", "2a", 0.974, 0, 0.2347]], "relaxed_in": "r²SCAN", "starting_structure": "a calculated one from the Materials Project"}, "ground_state": {"method": "r²SCAN", "program": "dft", "energy_above_hull_meV_per_atom": 19, "magnetic_order": "none"}, "notes_on_the_results": {"notes": ["The remaining notes are on the crystal's structure and ground state.", "The crystal's relaxation moved far from the starting structure.", "At its size, the gap in r²SCAN is typically 20 to 40% too narrow, by our tests, and can be under half the real one."]}, "run_times": {"this_property": ["r²SCAN single point with band energies, 6 runs (17 atoms, 108 k-points): from 10 s (bands at 18 k-points) to 24 s (bands at 285 k-points) on 16 vCPUs (Intel Xeon), summing to 1.8 min.", "r²SCAN single point with band energies (17 atoms, 108 k-points, bands at 1 k-point): 35 s on 4 vCPUs (Intel Xeon).", "BoltzTraP2, band interpolation and Boltzmann transport (17 atoms, 5 bands, 590 irreducible k-points): 36 s on 4 vCPUs (AMD EPYC).", "Together these used 33 vCPU-minutes."]}}